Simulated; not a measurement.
{"formula": "AcIrZn", "space_group": "P6_3/mmc", "property": "Mössbauer parameters", "of": {"nucleus": "193Ir"}, "method": {"name": "r²SCAN", "program": "dft", "known_error": "These runs use's own PAW data, which differ from the ground state's."}, "notes": ["Spin–orbit coupling is left out, which can move the gradients at and beside Ir. In our tests it moved some heavy elements' by next to nothing, and Bi's in Bi₂Se₃ by over half."], "caution": "The crystal's structure or ground state is in some doubt; see the notes after the results.", "structure": {"cell": {"a": 4.392, "c": 8.446}, "sites": [["Ac", "2a", 0, 0, 0], ["Ir", "2c", "1/3", "2/3", 0.25], ["Zn", "2d", "1/3", "2/3", 0.75]], "relaxed_in": "r²SCAN", "starting_structure": "a calculated one from the Alexandria database"}, "values": {"sites": {"Ir": {"isomer_shift_mm_per_s": 1.54, "quadrupole_splitting_mm_per_s": 2.99, "Vzz_1e21_V_per_m2": 19.4, "asymmetry": 0, "Vzz_axis": "along c"}}}, "ground_state": {"method": "r²SCAN", "program": "dft", "energy_above_hull_meV_per_atom": 0, "magnetic_order": "none"}, "notes_on_the_results": {"notes": ["The parameters are for atoms at rest. Velocities are for the γ ray of 73 keV. The splitting has the sign of eQVzz, for the ground level's tabulated quadrupole moment Q of +751 mb (Stone, IAEA, INDC(NDS)-0833, 2021).", "By Löwdin's projections in the DFT code, Ir's d orbitals hold 8.33 electrons, and dxy + dx²−y² − (dxz + dyz)/2 − dz² is +0.01, with z along the axis of Vzz. These counts move charge from anions to cations, so they compare only between sites with like neighbours, and to about 0.03 electron. A positive imbalance makes Vzz more positive, but uneven p orbitals, which aren't counted, often outweigh it.", "The isomer shift is against Ir metal, from the density at the nucleus by a straight line that is fitted to the measured shifts of 7 sites. So few sites make the known error itself unsure, and five of them are complex ions, which we calculated in salts of our own choice.", "The remaining notes are on the crystal's structure and ground state.", "Learned potentials relaxed some other structures of this formula and put them higher, and DFT didn't calculate them, so one may still be lower."]}, "run_times": {"this_property": ["r²SCAN single point with electric field gradients (6 atoms, 3,610 k-points): 49 s on 4 vCPUs (Intel Xeon).", "r²SCAN single point with electric field gradients on a coarser k-mesh as a check (6 atoms, 1,800 k-points): 15 s on 4 vCPUs (Intel Xeon).", "r²SCAN single point (6 atoms, 726 k-points): 32 s on 4 vCPUs (Intel Xeon).", "Together these used 6.4 vCPU-minutes."]}}